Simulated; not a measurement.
{"formula": "TlGeSbO6", "space_group": "P-31c", "property": "refractive index and optical absorption", "method": {"name": "r²SCAN by independent particles, moved to HSE06's gap, without excitons, local fields, phonons or spin–orbit coupling", "program": "dft", "known_error": "In our tests on 54 crystals with direct gaps over 1.2 eV, it missed the refractive index measured below the gap by 3% on average, while Abbe numbers were about a quarter too high, and absorption near the edge was often only half the measured."}, "notes": ["If p, d or f levels of Tl and Sb form a band edge, spin–orbit coupling mixes them, which can shrink the spread between polarisations.", "The onsets share the error of HSE06's gap. In our tests on 31 oxides and halides of Zn, Cd, Ga, In, Ge, Sn or Sb, HSE06's gap was nearly always narrower than the measured one, by 0.55 eV on average.", "The remaining notes are on the crystal's structure and ground state.", "The gap in r²SCAN is typically 20 to 30% too narrow, by our tests."], "structure": {"cell": {"a": 5.116, "c": 9.456}, "sites": [["Tl", "2b", 0, 0, 0], ["Ge", "2c", "1/3", "2/3", 0.25], ["Sb", "2d", "2/3", "1/3", 0.25], ["O", "12i", 0.0125, 0.3725, 0.1385]], "relaxed_in": "r²SCAN", "starting_structure": "a calculated one from the Alexandria database"}, "values": {"refractive_index_at_long_wavelengths": 2.08, "electronic_permittivity": 4.35, "refractive_index_at_589_nm": 2.18, "refractive_index_at_589_nm_by_polarisation": {"across c": 2.17, "along c": 2.2}, "birefringence_at_long_wavelengths": 0.012, "birefringence_at_589_nm": 0.032, "abbe_number": null, "onset_of_direct_absorption_at_1_per_μm_eV": 2.42, "onset_above_band_gap_eV": 0.17, "onset_of_direct_absorption_at_10_per_μm_eV": 4.18, "direct_absorption_at_589_nm_per_μm": 0, "efficiency_of_an_ideal_solar_cell_0.5_μm_thick_by_direct_absorption_percent": 12.3}, "ground_state": {"method": "r²SCAN", "program": "dft", "energy_above_hull_meV_per_atom": 0, "magnetic_order": "none"}, "notes_on_the_results": {"notes": ["Every transition is moved up by 0.97 eV, which makes the least direct gap 2.33 eV, as in HSE06. The band gap in HSE06 is 2.25 eV, and without phonons nothing is absorbed between the two.", "The transition across r²SCAN's least direct gap, at Γ, is allowed: its Kane energy 2|p|²/m is 1.46 eV, as a mean over polarisations (0.01 across c and 4.4 along c). That is summed over the 3 transitions within about 0.03 eV of the lowest.", "Some polarisation reaches 1 per μm at 2.36 eV, and at 2.71 eV all of them do, a spread of 0.35 eV. By axis, it is first reached at 2.71 eV across c and 2.36 eV along c.", "Up to 9 eV, the mean ε₂, smoothed by 0.1 eV, has peaks of 4.7 at 5.4 eV, 3.7 at 6.1 eV and 2.7 at 7.3 eV.", "The mean index rises by 0.0947 from 656 to 486 nm, for an Abbe number of 12.5, which doesn't count, since the crystal absorbs at or near those wavelengths.", "Sunlight (AM1.5G) offers 9.7 mA/cm² above the band gap of 2.25 eV, of which a film 500 nm thick on a mirror, with no reflection at its front, absorbs 6.9 by direct transitions. With only the radiative loss of a perfect absorber with that gap, a film's efficiency would be 12.3%."]}, "run_times": {"this_property": ["HSE06 single point with band energies (18 atoms, 75 k-points, bands at 4 k-points): 19 s on 16 vCPUs (AMD EPYC).", "r²SCAN single point with independent-particle optics (18 atoms, 75 k-points, 127 bands, k·p interpolation between the k-points): 58 s on 4 vCPUs (Intel Xeon).", "r²SCAN single point with independent-particle optics (18 atoms, 75 k-points, 1 k-point for the optics, 23 empty bands): 18 s on 4 vCPUs (Intel Xeon).", "Together these used 10 vCPU-minutes."]}}